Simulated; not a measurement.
{"formula": "Ru4PdGa5", "space_group": "P4/mmm", "property": "electric field gradients and quadrupole couplings", "method": {"name": "r²SCAN", "program": "our DFT code", "known_error": "In our tests on 74 crystals, none a known magnet or with a U, 83 quadrupole couplings lay typically 10% from the measured ones, but small ones can be far off, and in four salts with nearly degenerate d orbitals Fe's Mössbauer splittings were mostly 1.6 to 3 times too large."}, "notes": ["The gradients are for atoms at rest. Vzz is the tensor's principal value of largest size. A coupling is the size of eQVzz/h, for the isotope's tabulated quadrupole moment Q (Stone, IAEA, INDC(NDS)-0833, 2021). A site's number counts its element's sites in the structure's order.", "The gradient at Pd is what is left of large parts that cancel. In our repeats of gradients over 0.3 × 10²¹ V/m² that passed our other checks, our DFT code's and VASP's sizes differed by over a quarter at 3 of 36 sites of Pd and 12 of 55 of Pt.", "The gradients are those of the magnetic state, whose order, uneven filling of the orbitals or slight distortion can give a site a gradient or an asymmetry that the structure's symmetry forbids. Where it makes a site's atoms differ, the largest is given. An NQR line leaves out the hyperfine field of that order, which would split it."], "caution": "Some of these results are doubtful; see the notes after them.", "values": {"sites": {"Ru1": {"Vzz_1e21_V_per_m2": 2.64, "asymmetry": 0.0, "isotope": "101Ru", "quadrupole_coupling_size_MHz": 29.4, "highest_NQR_line_MHz": 8.81}, "Ru2": {"Vzz_1e21_V_per_m2": -0.85, "asymmetry": 0.0, "isotope": "101Ru", "quadrupole_coupling_size_MHz": 9.48, "highest_NQR_line_MHz": 2.84}, "Pd": {"Vzz_1e21_V_per_m2": -4.49, "asymmetry": 0.0, "isotope": "105Pd", "quadrupole_coupling_size_MHz": 71.7, "highest_NQR_line_MHz": 21.5}, "Ga1": {"Vzz_1e21_V_per_m2": 0.15, "asymmetry": 0.0, "Vzz_axis": "along c", "isotope": "69Ga", "quadrupole_coupling_size_MHz": 0.619, "highest_NQR_line_MHz": 0.309}, "Ga2": {"Vzz_1e21_V_per_m2": 2.56, "asymmetry": 0.0, "Vzz_axis": "along c", "isotope": "69Ga", "quadrupole_coupling_size_MHz": 10.6, "highest_NQR_line_MHz": 5.29}, "Ga3": {"Vzz_1e21_V_per_m2": 0.15, "asymmetry": 0.0, "Vzz_axis": "along c (towards a neighbouring Ga)", "isotope": "69Ga", "quadrupole_coupling_size_MHz": 0.608, "highest_NQR_line_MHz": 0.304}}}, "structure": {"cell": {"a": 3.022, "c": 14.947}, "sites": [["Ru", "2g", 0, 0, 0.2001], ["Ru", "2g", 0, 0, 0.4007], ["Pd", "1a", 0, 0, 0], ["Ga", "1d", 0.5, 0.5, 0.5], ["Ga", "2h", 0.5, 0.5, 0.1083], ["Ga", "2h", 0.5, 0.5, 0.3022]], "relaxed_in": "r²SCAN", "starting_structure": "a calculated one from the Alexandria database"}, "ground_state": {"method": "r²SCAN", "program": "our DFT code", "energy_above_hull_meV_per_atom": 23, "magnetic_order": "ferromagnetic", "kind_of_order_is_decided_in_this_method": false}, "notes_on_the_results": {"notes": ["At Ga1, a coarser mesh of k-points changes the gradient by 13%.", "At Ga3, a coarser mesh of k-points changes the gradient by 13%.", "By Löwdin's projections, Ga1's p orbital along the axis of Vzz holds 0.72 electrons, and the two across it 0.72 each on average; Ga2's p orbital along the axis of Vzz holds 0.70 electrons, and the two across it 0.73 each on average; Ga3's p orbital along the axis of Vzz holds 0.71 electrons, and the two across it 0.72 each on average. These counts move charge from anions to cations, so they compare only between sites with like neighbours, and to about 0.03 electron. In our tests an imbalance of under 0.2 electron followed the gradient poorly.", "At Ru1, Ru2 and Pd, a coarser mesh of k-points may change the gradient by up to a quarter, or by 0.04 × 10²¹ V/m² where it is small.", "The remaining notes are on the crystal's structure and ground state.", "The magnetic order is undecided, since the lowest states are too close to rank with confidence. DFT often gives a metal weak moments that the real one lacks, so this one's may not be real."]}, "run_times": {"this_property": ["Our DFT code, r²SCAN single point with electric field gradients, 2 runs (10 atoms, spin-polarised): 55 s (1,350 k-points) and 85 s (2,888 k-points) on 16 vCPUs (AMD EPYC).", "Our DFT code, r²SCAN single point (10 atoms, 676 k-points, spin-polarised): 36 s on 16 vCPUs (AMD EPYC).", "Together these used 47 vCPU-minutes."]}}